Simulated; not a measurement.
{"formula": "(NO2)OsF6", "space_group": "Cmmm", "property": "effective masses", "method": {"name": "r²SCAN+rVV10 without spin–orbit coupling or phonons, as the bare bands' conductivity masses, averaged over each edge's carriers at 300 K", "program": "The DFT code and BoltzTraP2 26.3.1"}, "notes": ["A carrier's mass is the harmonic mean over directions.", "The distance to the next band is the least at one k-point, among the states within 0.1 eV of the edge.", "Spin–orbit coupling on its heavy atoms can change the masses markedly.", "The moments are held in their order, which a real crystal may have lost at 300 K. Another order, even of nearly the same energy, can halve or double a heavy mass.", "Values are capped at 50 mₑ. A heavier mass is only rough, and the interpolation's noise can make it far too light.", "The remaining notes are on the crystal's structure and ground state.", "Without a U, the gap in r²SCAN+rVV10 of a compound with moments on an open d shell can be several times too narrow.", "With spin–orbit coupling a gap in r²SCAN+rVV10 is usually too narrow, so it needn't be nearer the real one than the gap without.", "The magnetic orders were compared without spin–orbit coupling, which is strong on Os, and can change which is lowest.", "r²SCAN+rVV10 can choose the wrong magnetic order, or give one to a crystal that really has none."], "caution": "Some of these results are doubtful; see the notes after them.", "structure": {"cell": {"a": 6.82, "b": 6.712, "c": 5.515}, "sites": [["Os", "2a", 0, 0, 0], ["N", "2c", 0.5, 0, 0.5], ["O", "4j", 0, 0.3339, 0.5], ["F", "4i", 0, 0.2803, 0], ["F", "8o", 0.192, 0, 0.247]], "relaxed_in": "r²SCAN+rVV10", "starting_structure": "a calculated one, made by putting other elements into a structure from the Materials Project or the Crystallography Open Database and relaxing it with the learned potential PET-OMat"}, "values": {"electron_mass_mₑ": 10, "electron_masses_by_direction_mₑ": {"along b": 6.8, "along a": 7.3, "along c": "over 50"}, "electron_density_of_states_mass_mₑ": 11, "effective_density_of_conduction_states_at_300_K_per_cm3": 8.9e+20, "distance_to_the_next_conduction_band_of_its_spin_eV": 0.03, "hole_mass_mₑ": "over 50", "hole_masses_by_direction_mₑ": {"along b": 21, "along a": "over 50", "along c": "over 50"}, "hole_density_of_states_mass_mₑ": 36, "effective_density_of_valence_states_at_300_K_per_cm3": 5.3e+21, "distance_to_the_next_valence_band_of_its_spin_eV": 0.0}, "ground_state": {"method": "r²SCAN+rVV10", "program": "dft", "energy_above_hull_meV_per_atom": 0, "magnetic_order": "antiferromagnetic"}, "notes_on_the_results": {"notes": ["Electrons: 6.76 mₑ along b, 7.32 along a and 230 along c, with a harmonic mean of 10.4. Their density-of-states mass, with all bands and valleys, is 10.8 mₑ. At the edge's own wavevector, the next band of its spin lies 0.11 eV higher. Among the states within 0.1 eV of the edge, that vertical distance falls to about 0.03 eV.", "Holes: 21.0 mₑ along b, 220 along a and 300 along c, with a harmonic mean of 54. Their density-of-states mass, with all bands and valleys, is 35.6 mₑ. At the edge's own wavevector, the next band of its spin lies 0.02 eV lower. Among the states within 0.1 eV of the edge, that vertical distance falls to zero.", "The gap of these bands, 1.79 eV, is well under HSE06's, 3.60, so their edges may be other states than the real ones, or have other shapes.", "The magnetic cell is twice as large as the crystal's primitive cell. That folds the bands, so the next band can be the same one, brought from another wavevector."], "on_the_method": {"known_error": "We have no test on magnets or on crystals of molecules or on bands as narrow as its electrons' and holes', whose masses depend strongly on the functional, and whose real carriers often hop as small polarons."}}, "run_times": {"this_property": ["r²SCAN+rVV10 single point with band energies, 6 runs (20 atoms, 144 k-points, spin-polarised): from 12 s (bands at 1 k-point) to 64 s (bands at 320 k-points) on 16 vCPUs (Intel Xeon), summing to 3.2 min.", "BoltzTraP2, band interpolation and Boltzmann transport (20 atoms, 18 bands, 247 irreducible k-points): 12 s on 4 vCPUs (Intel Xeon).", "Together these used 53 vCPU-minutes."]}}